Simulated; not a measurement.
{"material": "amorphous Si₅₃Ca₄₇ oxynitride with 37% N", "nominal_atomic_percent": {"Ca": 20.51, "N": 20.85, "O": 35.5, "Si": 23.13}, "how_its_cells_were_made": "The learned potential PET-MAD-S 1.6 cooled 6 melts of about 97 atoms (starting temperature 3800 to 4200 K) at 84 to 93 K/ps, with its pressure corrected to DFT's, to 45% of their starting temperature, and then to 300 K in a few ps. VASP, in r²SCAN+rVV10 without spin, then relaxed each glass's atoms and volume at 0 K. Springs kept the hot anions from pairing. So fast a quench leaves more disorder than a real glass has, and the composition may really crystallise or unmix.", "cell": "Number 6 of 6. One cell's values scatter about the glass's.", "atoms_in_the_cell": {"Ca": 20, "N": 20, "O": 34, "Si": 22}, "structure": {"method": "A learned potential's quench, last relaxed in r²SCAN+rVV10 by our DFT code.", "cubic_cell_side_angstrom": 10.734, "positions_angstrom": {"Ca": [[6.32, 5.67, 8.03], [8.47, 6.79, 10.72], [9.18, 2.41, 0.01], [1.08, 4.82, 10.28], [0.33, 6.25, 2.68], [4.63, 2.89, 5.91], [7.33, 9.74, 2.48], [4.38, 2.56, 10.19], [0.32, 9.93, 2.88], [6.32, 6.04, 3.58], [2.85, 6.07, 4.82], [10.17, 10.44, 7.44], [3.83, 9.73, 5.62], [4.71, 10.36, 10.7], [5.99, 2.86, 2.71], [9.09, 6.94, 5.31], [1.84, 1.45, 4.94], [6.62, 9.58, 7.86], [7.25, 2.08, 8.38], [2.5, 8.06, 8.55]], "N": [[9.35, 9.12, 0.79], [6.19, 6.33, 10.34], [6.95, 3.49, 10.19], [0.2, 1.74, 3.15], [2.96, 0.65, 9.55], [4.96, 7.7, 4.68], [0.59, 1.29, 0.47], [0.73, 2.82, 6.31], [5.05, 1.22, 1.5], [2.24, 3.3, 1.47], [6.27, 10.04, 5.46], [1.16, 8.21, 1.23], [7.8, 4.11, 7.13], [8.33, 0.67, 3.91], [10.5, 8.12, 6.95], [3.89, 8.09, 0.13], [10.19, 3.72, 8.78], [8.64, 8.82, 8.86], [9.19, 3.22, 4.84], [6.64, 9.04, 0.03]], "O": [[4.14, 9.52, 7.88], [3.42, 1.04, 6.73], [4.66, 4.03, 8.32], [0.78, 9.76, 9.64], [6.5, 4.17, 4.69], [0.85, 4.79, 4.29], [4.69, 4.36, 0.83], [2.34, 7.94, 6.1], [8.18, 0.51, 9.97], [8.24, 0.35, 6.85], [5.64, 7.71, 2.06], [10.14, 5.17, 6.41], [2.38, 0.65, 2.47], [5.37, 0.91, 8.64], [7.58, 8.07, 4.07], [3.08, 7.63, 2.82], [8.57, 2.97, 2.31], [8.88, 5.65, 3.36], [10.71, 7.37, 9.7], [6.8, 2.01, 5.76], [4.15, 1.64, 4.09], [2.65, 5.88, 8.76], [2.13, 3.41, 8.63], [7.08, 4.97, 1.72], [3.19, 4.62, 6.37], [4.04, 4.83, 3.22], [4.36, 9.88, 3.13], [0.57, 1.29, 8.51], [6.91, 7.54, 6.57], [0.26, 7.87, 4.29], [8.9, 6.19, 8.38], [9.73, 5.01, 0.99], [2.45, 5.86, 1.2], [1.01, 10.1, 5.42]], "Si": [[8.21, 9.65, 10.29], [2.69, 7.54, 1.18], [9.72, 7.68, 8.33], [8.66, 4.62, 2.15], [0.87, 8.47, 5.69], [3.17, 4.57, 7.97], [9.27, 4.68, 7.74], [7.67, 3.46, 5.59], [3.33, 4.51, 1.81], [0.1, 8.71, 0.04], [7.47, 0.5, 5.41], [4.52, 8.26, 3.17], [9.34, 2.03, 3.59], [6.23, 4.74, 0.22], [5.57, 7.73, 0.32], [0.69, 2.84, 7.96], [10.7, 3.98, 5.37], [6.45, 8.38, 5.23], [3.87, 0.4, 8.15], [1.33, 1.91, 1.84], [1.32, 0.63, 9.86], [4.03, 0.76, 2.71]]}}, "density": {"method": "The volume that VASP's r²SCAN+rVV10 gave after the learned potential's quench.", "known_error": "It was 4% from the measured density (root mean square) in 45 oxide glasses and dense films.", "g_per_cm3": 3.01}, "thermal_conductivity": {"method": "Calculated by the harmonic theory of Allen and Feldman, in r²SCAN+rVV10 without spin, by our plane-wave PAW DFT code. That relaxed the cell's atoms again at its volume, to 0.003 eV/Å, and found its force constants by perturbation theory, at 500 eV and Γ. They were interpolated to 4×4×4 wavevectors, with the long-ranged forces of the Born charges. A mode's diffusivity sums its couplings to the others by the heat flux, and we gave that sum's delta function a Gaussian's standard deviation of 1.3 meV, which is four spacings of the lower half of the modes. The modes have Bose–Einstein statistics, and the structure is frozen at every temperature. Anharmonicity, the long free paths of sound waves, any electrons' heat and a film's interfaces are left out.", "known_error": "It usually reads low, and it failed its check on films. For about 55 bulk oxide glasses at room temperature, it gave a median 0.8 of the measured value, and 0.65 to 1.1 for eight in ten. About a quarter of those were measured as diffusivities, which we multiplied by our own heat capacities. For 19 oxide and nitride films the median was 0.8 too, but that range was 0.5 to 1.6, and it predicted the changes between one laboratory's films no better than assuming none. In–Zn and In–Ga–Zn oxides read 0.45 to 0.75, and no oxide of Hf or Zr could be checked. Other temperatures are nearly unchecked, and the cold values can be much lower still, as Si₃N₄'s was at 100 K.", "cautions": ["Some of these results are doubtful; see the notes after them."], "at_300_k_w_per_m_k": 0.984, "along_x_y_and_z_at_300_k_w_per_m_k": [0.989, 1.07, 0.891], "by_temperature_w_per_m_k": {"100 K": 0.509, "150 K": 0.708, "200 K": 0.836, "250 K": 0.922, "300 K": 0.984, "400 K": 1.06, "500 K": 1.11, "600 K": 1.14}, "notes_on_the_results": {"cautions": ["In this cell, the Bragg reflections are near or over our limit for a glass, so there may be some crystalline order."]}}, "dielectric_response": {"method": "Perturbation theory in r²SCAN+rVV10 by our DFT code, on a shifted 2×2×2 mesh, with the ions' part from the harmonic modes at Γ. One soft mode can dominate that part in a cell.", "known_error": "These weren't themselves checked against measurements. In 356 oxide cells both constants were a median 2% above those of a method in VASP, whose static constant erred by about 25% against measured oxides. That one was 1.6 to 1.8 times too high for five of nine films with much La or Zr, and only 0.4 to 0.6 of the four highest measured constants, those of Nb₂O₅, SrTa₂O₆, LaLuO₃ and a bismuth borate.", "electronic_dielectric_constant": 3.35, "static_dielectric_constant": 13.1, "mean_born_charges_e": {"Ca": 2.39, "N": -2.35, "O": -2.01, "Si": 3.07}}, "run_times": ["r²SCAN+rVV10 relaxation, perturbation theory with a field and Allen–Feldman sums in our DFT code (96 atoms): 320 s on 16 vCPUs (AMD EPYC)."]}